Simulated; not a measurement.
{"formula": "Sr2PtSn3", "space_group": "Fmmm", "property": "Mössbauer parameters", "of": {"nucleus": "119Sn"}, "method": {"name": "r²SCAN", "program": "dft", "known_error": "In our tests its isomer shifts missed 27 measured ones by 0.12 mm/s on average, and its splittings were typically a quarter off, and too large for tin(II)."}, "notes": ["The parameters are for atoms at rest. Velocities are for the γ ray of 23.87 keV. The splitting has the sign of eQVzz, for the excited level's tabulated quadrupole moment Q of −132 mb (Stone, IAEA, INDC(NDS)-0833, 2021). A site's number counts its element's sites in the structure's order.", "The isomer shift is against CaSnO₃ or SnO₂, from the density at the nucleus by a straight line that is fitted to the measured shifts of 27 sites. How well it ranks similar crystals hasn't been tested.", "Spin–orbit coupling is left out, which can move the gradients at and beside Pt and Sn. In our tests it moved some heavy elements' by next to nothing, and Bi's in Bi₂Se₃ by over half."], "structure": {"cell": {"a": 9.388, "b": 9.448, "c": 16.224}, "sites": [["Sr", "8f", 0.25, 0.25, 0.25], ["Sr", "8h", 0, 0.2443, 0], ["Pt", "8i", 0, 0, 0.1658], ["Sn", "8i", 0, 0, 0.3255], ["Sn", "16n", 0.241, 0, 0.087]], "relaxed_in": "r²SCAN", "starting_structure": "a guess, made by putting other elements into a known structure and scaling its cell"}, "values": {"sites": {"Sn1": {"isomer_shift_mm_per_s": 1.95, "quadrupole_splitting_mm_per_s": -0.77, "Vzz_1e21_V_per_m2": 8.6, "asymmetry": 0.7, "Vzz_axis": "along a"}, "Sn2": {"isomer_shift_mm_per_s": 1.93, "quadrupole_splitting_mm_per_s": -0.78, "Vzz_1e21_V_per_m2": 9.1, "asymmetry": 0.44, "Vzz_axis": "at 90° to its shortest bond (to Pt)"}}, "mean_isomer_shift_mm_per_s": 1.94}, "ground_state": {"method": "r²SCAN", "program": "dft", "energy_above_hull_meV_per_atom": 53, "magnetic_order": "none"}, "notes_on_the_results": {"notes": ["By Löwdin's projections, Sn1's valence shell holds 1.34 s and 2.90 p electrons, of which the p orbital along the axis of Vzz holds 0.84 electrons, and the two across it 1.03 each on average; Sn2's valence shell holds 1.33 s and 2.90 p electrons, of which the p orbital along the axis of Vzz holds 0.84 electrons, and the two across it 1.03 each on average. These counts move charge from anions to cations, so they compare only between sites with like neighbours, and to about 0.03 electron. In our tests an imbalance of under 0.2 electron followed the gradient poorly. In a few test crystals an s electron was worth about +3.6 mm/s of shift, and a p electron −0.4."]}, "run_times": {"this_property": ["r²SCAN single point with electric field gradients, 2 runs (12 atoms): 9 s (243 k-points) and 19 s (512 k-points) on 16 vCPUs (Intel Xeon).", "r²SCAN single point (12 atoms, 243 k-points): 15 s on 16 vCPUs (Intel Xeon).", "Together these used 11 vCPU-minutes."]}}